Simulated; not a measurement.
{"formula": "Ca2Ag3Sn", "space_group": "Fmmm", "property": "orbital make-up of the electronic states", "method": {"name": "r²SCAN, with Löwdin's projections of the states", "program": "our DFT code", "known_error": "In our tests on 61 crystals, our DFT code and VASP agreed within 0.05 eV on a centre and 1 point on a share nine times in ten, but another choice of orbitals often changes a share by 10 to 60% of itself, and typically moves a centre by 0.1 eV, or by 0.3 for an early metal's d and 0.7 for a metal's p."}, "notes": ["Our DFT code projects the states on free atoms' orbitals, made orthogonal by Löwdin's method, and our own script averages over energy, so counts and shares are approximate.", "A shell's centre is the mean energy of the middle 80% of its filled states, over all its element's atoms, and its marks are the means around their 10% and 90% points. Its count includes its share of the bonds, so a formally empty shell has one too.", "Energies are from the Fermi level, and states are counted down to −12 eV, or −17 for Sn 5s and Sn 5p. A shell may have gaps between its marks, so its centre is a mean and needn't be a level. Weight in a distant band can pull a mark far out, and the centre too.", "Densities of states are of both spins, and are converged to about 5%, except beside narrow peaks and in dips. Those at the Fermi level are averaged over about 0.1 eV, so beside a steep edge they take in its tail.", "The rest of the states lies in shells that aren't named, such as most elements' outer s, or in no orbital, as between the atoms. Most metals' empty p shells aren't projected on, so their neighbours' counts and shares take in part of that weight.", "The empty d shell of Ca is projected on for the shares, and not for the counts.", "The d shell of Ca is wide enough to take in part of the neighbours' states, so its weight at the Fermi level can be too high.", "These states are calculated without spin–orbit coupling, which would split Sn 5p."], "structure": {"cell": {"a": 7.316, "b": 9.516, "c": 16.675}, "sites": [["Ca", "8f", 0.25, 0.25, 0.25], ["Ca", "8g", 0.2424, 0, 0], ["Ag", "8i", 0, 0, 0.1669], ["Ag", "16m", 0, 0.2488, 0.0822], ["Sn", "8i", 0, 0, 0.335]], "relaxed_in": "r²SCAN", "starting_structure": "a calculated one from the Alexandria database"}, "values": {"filled_shells": {"Ag 4d": {"electrons_per_atom": 9.9, "centre_eV": -4.86, "lower_mark_eV": -5.6, "upper_mark_eV": -4.0}, "Sn 5s": {"electrons_per_atom": 1.7, "centre_eV": -7.3, "lower_mark_eV": -8.3, "upper_mark_eV": -2.5}, "Sn 5p": {"electrons_per_atom": 3.8, "centre_eV": -2.05, "lower_mark_eV": -5.0, "upper_mark_eV": -0.4}}, "states_at_the_fermi_level_per_eV_per_atom": 0.32, "mean_states_per_eV_per_atom_in_ranges_from_the_fermi_level": {"−1.5 to 0 eV": 0.42, "−0.3 to 0 eV": 0.31, "0 to 0.3 eV": 0.41, "0 to 1.5 eV": 0.43}, "shares_at_the_fermi_level_percent": {"Sn 5p": 32, "Ca 3d": 30, "Ag 4d": 5, "Sn 5s": 2, "the rest": 30}, "states_at_the_fermi_level_per_eV_per_atom_of_its_element": {"Ca 3d": 0.29, "Ag 4d": 0.035, "Sn 5s": 0.038, "Sn 5p": 0.62}}, "ground_state": {"method": "r²SCAN", "program": "our DFT code", "energy_above_hull_meV_per_atom": 67, "magnetic_order": "none"}, "notes_on_the_results": {"notes": ["Within 1.5 eV of the Fermi level the density of states, per eV and atom and averaged over about 0.1 eV, is highest (0.64) at −0.65 eV. It stays above half of that from −2.03 to −0.23 eV, which reaches beyond those 1.5 eV. Within 1.5 eV of the Fermi level it is lowest (0.26) at +1.15 eV."]}, "run_times": {"this_property": ["Our DFT code, r²SCAN single point with density of states, 2 runs (12 atoms, 7×7×7 k-mesh, 12×12×12 k-mesh for the density of states): 36 to 49 s each on 16 vCPUs (AMD EPYC).", "Of these, the runs added for the analysis of the shells (methods run: r²SCAN) used 9.6 vCPU-minutes.", "Of these, the runs added for the analysis of the Fermi level (methods run: r²SCAN) used 13 vCPU-minutes.", "A calculation may also rest on runs that weren't added for it."]}}